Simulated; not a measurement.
{"formula": "Tl3MnV2F9", "space_group": "P-3m1", "property": "orbital make-up of the electronic states", "method": {"name": "r²SCAN+U (U = 1.7 eV on Mn and 1 eV on V), with Löwdin's projections of the states", "program": "our DFT code", "known_error": "In our tests on eleven compounds of Cr to Ni, VASP's U, which acts on other orbitals than our DFT code's, gave the d states 1 to 9 points more of the valence edge, in one made the lowest empty state another band's, and moved the d states' centre up by up to 0.4 eV and the anion's p down by up to 0.6 in the five where those were compared, while another choice of orbitals often changes a share by 10 to 60% of itself."}, "notes": ["Our DFT code projects the states on free atoms' orbitals, made orthogonal by Löwdin's method, and our own script averages over energy, so counts and shares are approximate.", "A shell's centre is the mean energy of the middle 80% of its filled states, over all its element's atoms, and its marks are the means around their 10% and 90% points. Its count includes its share of the bonds, so a formally empty shell has one too.", "What a shell has below the lowest energy that is counted, as in the 2s bands of N, O and F, is left out, so its count can be short.", "Energies are from the valence-band top, and states are counted down to −12 eV, or −17 for Tl 6s. A shell may have gaps between its marks, so its centre is a mean and needn't be a level. Weight in a distant band can pull a mark far out, and the centre too.", "The U lowers the filled states of the shell that it acts on and raises the empty ones, so these figures depend on its size.", "The shares of the highest filled and the lowest empty state are means over any states that are degenerate with them. Those within 0.3 eV can differ, since a flatter band nearby can outweigh that state.", "The rest of the states lies in shells that aren't named, such as most elements' outer s, or in no orbital, as between the atoms. Most metals' empty p shells aren't projected on, so their neighbours' counts and shares take in part of that weight.", "These states are calculated without spin–orbit coupling, which would split Tl 6p.", "The remaining notes are on the crystal's structure and ground state.", "In our tests on five chlorides and bromides, the gap in r²SCAN with a U was up to 1.5 eV too narrow. We have tested no fluoride, whose gap may be several eV too narrow.", "With spin–orbit coupling a gap in r²SCAN+U is usually too narrow, so it needn't be nearer the real one than the gap without.", "r²SCAN+U can choose the wrong magnetic order, or give one to a crystal that really has none."], "caution": "The crystal's structure or ground state is in some doubt; see the notes after the results.", "structure": {"cell": {"a": 5.951, "c": 7.289}, "sites": [["Tl", "1a", 0, 0, 0], ["Tl", "2d", "1/3", "2/3", 0.3316], ["Mn", "1b", 0, 0, 0.5], ["V", "2d", "1/3", "2/3", 0.835], ["F", "3e", 0.5, 0, 0], ["F", "6i", 0.1678, 0.8322, 0.6686]], "relaxed_in": "r²SCAN+U (U = 1.7 eV on Mn and 1 eV on V)", "starting_structure": "a calculated one from the Alexandria database"}, "values": {"filled_shells": {"Tl 6s": {"electrons_per_atom": 1.9, "centre_eV": -4.98, "lower_mark_eV": -7.6, "upper_mark_eV": -3.3}, "Tl 6p": {"electrons_per_atom": 0.5, "centre_eV": -6.3, "lower_mark_eV": -7.3, "upper_mark_eV": -4.5}, "Mn 3d": {"electrons_per_atom": 5.1, "centre_eV": -3.66, "lower_mark_eV": -7.0, "upper_mark_eV": -2.2}, "V 3d": {"electrons_per_atom": 3.4, "centre_eV": -0.7, "lower_mark_eV": -6.5, "upper_mark_eV": 0.0}, "F 2p": {"electrons_per_atom": 5.7, "centre_eV": -6.03, "lower_mark_eV": -7.4, "upper_mark_eV": -4.6}}, "shares_within_0.3_eV_of_the_valence_band_top_percent": {"V 3d": 91, "F 2p": 8}, "shares_within_0.3_eV_of_the_conduction_band_bottom_percent": {"Tl 6p": 75, "V 3d": 4, "F 2p": 4, "Tl 6s": 1, "Mn 3d": 1, "the rest": 16}, "shares_of_the_highest_filled_state_percent": {"V 3d": 91, "F 2p": 9}, "shares_of_the_lowest_empty_state_percent": {"Tl 6p": 75, "V 3d": 5, "F 2p": 3, "the rest": 17}, "other_spins_edge_below_the_valence_band_top_eV": 0.0, "other_spins_edge_above_the_conduction_band_bottom_eV": 0.04, "top_and_bottom_have_opposite_spins": true}, "ground_state": {"method": "r²SCAN+U", "program": "our DFT code", "energy_above_hull_meV_per_atom": 1, "magnetic_order": "ferrimagnetic", "kind_of_order_is_decided_in_this_method": false}, "notes_on_the_results": {"notes": ["The remaining notes are on the crystal's structure and ground state.", "The magnetic order is undecided, since the lowest states are too close to rank with confidence.", "In rougher runs, whose k-points may differ, another magnetic order lies only 0.2 meV per Mn or V atom above the one that is given, and has a gap in r²SCAN+U that is about 0.3 eV narrower."]}, "run_times": {"this_property": ["Our DFT code, r²SCAN+U single point with density of states (15 atoms, 100 k-points, 968-point k-mesh for the density of states, spin-polarised): 79 s on 16 vCPUs (Intel Xeon)."]}}